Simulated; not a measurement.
{"formula": "BaSrMgPd", "space_group": "R3m", "property": "electric field gradients and quadrupole couplings", "method": {"name": "r²SCAN+rVV10", "program": "our DFT code", "known_error": "In our tests on 74 crystals, 83 quadrupole couplings of various elements lay typically 10% from the measured ones, and within 25% four times in five, though small ones can be far off."}, "notes": ["The gradients are for atoms at rest. Vzz is the tensor's principal value of largest size. A coupling is the size of eQVzz/h, for the isotope's tabulated quadrupole moment Q (Stone, IAEA, INDC(NDS)-0833, 2021).", "The gradient at Pd is what is left of large parts that cancel. In our repeats of gradients over 0.3 × 10²¹ V/m² that passed our other checks, our DFT code's and VASP's sizes differed by over a quarter at 3 of 36 sites of Pd and 12 of 55 of Pt."], "caution": "Some of these results are doubtful; see the notes after them.", "structure": {"cell": {"a": 4.596, "c": 24.832}, "sites": [["Ba", "3a", 0, 0, 0], ["Sr", "3a", 0, 0, 0.1777], ["Mg", "3a", 0, 0, 0.7597], ["Pd", "3a", 0, 0, 0.4258]], "relaxed_in": "r²SCAN+rVV10", "starting_structure": "a calculated one from the Alexandria database"}, "values": {"sites": {"Ba": {"Vzz_1e21_V_per_m2": -3.47, "asymmetry": 0.0, "isotope": "137Ba", "quadrupole_coupling_size_MHz": 19.8, "highest_NQR_line_MHz": 9.89}, "Sr": {"Vzz_1e21_V_per_m2": 0.51, "asymmetry": 0.0, "isotope": "87Sr", "quadrupole_coupling_size_MHz": 3.77, "highest_NQR_line_MHz": 0.629}, "Mg": {"Vzz_1e21_V_per_m2": 1.94, "asymmetry": 0.0, "Vzz_axis": "along c", "isotope": "25Mg", "quadrupole_coupling_size_MHz": 9.35, "highest_NQR_line_MHz": 2.8}, "Pd": {"Vzz_1e21_V_per_m2": 1.95, "asymmetry": 0.0, "isotope": "105Pd", "quadrupole_coupling_size_MHz": 31.2, "highest_NQR_line_MHz": 9.35}}}, "ground_state": {"method": "r²SCAN+rVV10", "program": "our DFT code", "energy_above_hull_meV_per_atom": 77, "magnetic_order": "none"}, "notes_on_the_results": {"notes": ["At Ba, Sr and Pd, a coarser mesh of k-points may change the gradient by up to a quarter, or by 0.04 × 10²¹ V/m² where it is small."]}, "run_times": {"this_property": ["Our DFT code, r²SCAN+rVV10 single point with electric field gradients, 2 runs (4 atoms): 16 s (2,916 k-points) and 25 s (6,912 k-points) on 16 vCPUs (AMD EPYC)."]}}